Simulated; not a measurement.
{"formula": "Hf4C2S", "space_group": "R-3m", "property": "optical response and colour of a metal", "method": {"name": "r²SCAN", "program": "dft", "known_error": "In our tests on 21 metals, its reflectance near 633 nm missed the measured one by 4 percentage points in the median, but by 19 to 28 in copper, TiN and AuAl₂, and in an earlier test by 38 in VN."}, "notes": ["The spectrum is that of independent particles, without local fields or spin–orbit coupling. The free electrons' damping isn't calculated, but taken as 0.1 eV. The transitions between bands are smeared by 0.1 eV, and their lifetimes, which would smooth peaks and dips, are left out.", "A reflectance is a flat surface's at normal incidence, and the colour is that of its mirror reflection in daylight. They and ε are means over polarisations. The film is free-standing and has that mean ε, and the sunlight is AM1.5G. The sphere is far smaller than the wavelength, and a value for a range is a mean over photon energy. The dip is the lowest clear local minimum from 390 to 750 nm, and its place is only rough.", "These are the figures of the magnetic order that is given, and can change much with that order. The plasma energy and colour can be far off if the moments are false.", "The lowest plasmon is taken as the first energy at which ε₁ rises through zero with an ε₂ under 2, or under 5 if that zero is sharp. The strongest peak of energy loss can lie far higher. Over 8 eV ε₁ often grazes zero, so the plasmon can be many eV wide, and another zero could have counted. Its energy hasn't been tested against measurement."], "caution": "The crystal's structure or ground state is in some doubt; see the notes after the results.", "structure": {"cell": {"a": 3.345, "c": 33.751}, "sites": [["Hf", "6c", 0, 0, 0.1271], ["Hf", "6c", 0, 0, 0.2789], ["C", "6c", 0, 0, 0.4218], ["S", "3a", 0, 0, 0]], "relaxed_in": "r²SCAN", "starting_structure": "a calculated one from the Alexandria database"}, "values": {"unscreened_plasma_energy_of_free_electrons_eV": 2.3, "least_unscreened_plasma_energy_over_polarisations_eV": 1.08, "polarisation_of_plasmon_and_onset": "across c", "lowest_plasmon_eV": 20.29, "interband_onset_eV": null, "reflectance_percent": {"450 nm": 35, "550 nm": 43, "633 nm": 51, "650 nm": 53}, "permittivity_at_633_nm": {"ε1": -0.81, "ε2": 15}, "dip_in_reflectance": {"wavelength_nm": 460, "reflectance_percent": 34}, "interband_ε2": {"0.5 eV": 11, "0.75 eV": 14, "1 eV": 35, "1.25 eV": 31, "1.5 eV": 28, "2 eV": 14, "3 eV": 9.9, "5 eV": 9.1}, "plasmonic_quality_−ε1/ε2_at_633_nm": 0.05, "colour_CIELAB": {"L*": 72, "a*": 4, "b*": 10, "C*": 10}, "sunlight_absorbed_by_an_opaque_piece_percent": 50, "daylight_through_a_10_nm_film_percent": 35, "width_of_hyperbolic_range_eV": 0.0, "absorption_of_a_small_sphere_in_water_um2_per_um3": {"400 to 700 nm": 17, "700 to 1350 nm": 4.2}, "mean_interband_ε2_from_800_to_2500_nm": 25}, "ground_state": {"method": "r²SCAN", "program": "dft", "energy_above_hull_meV_per_atom": 39, "magnetic_order": "ferromagnetic", "kind_of_order_is_decided_in_this_method": false}, "notes_on_the_results": {"notes": ["The free electrons' plasma energy is 2.30 eV (2.7 across c and 1.1 along c). The plasmon is given for light polarised across c, where the crystal conducts best. That polarisation's ε₁ first rises through zero at 0.43 eV, but with an ε₂ of 22 that is too damped to count as a plasmon. The lowest zero that is sharp, or has little loss, is the plasmon at 20.29 eV.", "Up to 8 eV, the mean ε₂ of the transitions between bands has local peaks of 34 at 1.0 eV, 10 at 4.5 eV and 9.2 at 6.9 eV. For light polarised across c, the ε₂ of the transitions between bands is already over 1 at 0.3 eV, the lowest energy that is looked at, so no onset is given. A clear window, in which it stays under 1 just above the plasmon, is looked for only where the plasmon lies under 5 eV.", "At 633 nm, by axis, ε is −2.8 + 14i across c and 3.2 + 17i along c. Depending on the polarisation, it reflects 52% across c and 48% along c, a contrast of 3 points by the unrounded values.", "Between 0.5 and 5 eV, a small sphere of it in water absorbs with its most prominent peak at 3.84 eV, where its cross-section for each volume is 30 μm² per μm³ and ε is 2.6 + 8.4i for the polarisation that absorbs most. By 5 eV that cross-section has risen further, to 43. The sphere's plasmon needs ε₁ near −3.5 and a small ε₂.", "From 1.59 eV to 2.12 eV, ε₁ is negative for one polarisation and positive for another, and that is the widest of several such stretches. But to count as hyperbolic it has to be larger in size than ε₂ in both, and no such range is 0.05 eV wide. Within that stretch it comes nearest at 1.73 eV, where ε is −4.3 + 22i across c and 5.2 + 25i along c.", "The remaining notes are on the crystal's structure and ground state.", "The magnetic order is undecided, since a rougher run with opposed spins, which are slight within the atomic spheres, ended near or below parallel spins and wasn't followed up. DFT often gives a metal weak moments that the real one lacks, so this one's may not be real."]}, "run_times": {"this_property": ["r²SCAN single point with independent-particle optics (7 atoms, 1,024 k-points, 114 bands, k·p interpolation between the k-points, spin-polarised): 54 s on 16 vCPUs (AMD EPYC)."]}}